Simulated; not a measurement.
{"formula": "NaCdPO4", "space_group": "Pnma", "property": "spin–orbit splittings at the band edges", "method": {"name": "r²SCAN with spin–orbit coupling", "program": "dft", "known_error": "In our tests on 11 semiconductors with no atom heavier than tellurium, r²SCAN's split-off energies were typically 5% under the measured ones (in Carrier and Wei, arXiv:cond-mat/0403409), while its gaps are usually too narrow, and its spin splittings have had only one test against measurement (Sakano et al., arXiv:1205.3005)."}, "notes": ["The bands, and so the gap, were made self-consistent with spin–orbit coupling, with no atom moved.", "The crystal has an inversion, which with time reversal keeps every level twofold, so no band's spins are split.", "The remaining notes are on the crystal's structure and ground state.", "The gap in r²SCAN is typically 20 to 30% too narrow, by our tests."], "structure": {"cell": {"a": 10.859, "b": 6.512, "c": 5.042}, "sites": [["Na", "4a", 0, 0, 0], ["Cd", "4c", 0.2149, 0.25, 0.4824], ["P", "4c", 0.3975, 0.25, 0.9302], ["O", "4c", 0.0306, 0.25, 0.677], ["O", "4c", 0.3946, 0.25, 0.2339], ["O", "8d", 0.1698, 0.5615, 0.3064]], "relaxed_in": "r²SCAN", "starting_structure": "a measured one from the Crystallography Open Database"}, "values": {"r²SCAN_gap_without_the_coupling_eV": 3.75, "r²SCAN_gap_with_the_coupling_eV": 3.74, "valence_top_at": "Γ", "conduction_bottom_at": "Γ", "valence_spin_splitting_meV": 0, "valence_spin_splitting_coefficient_α_eV_Å": 0, "conduction_spin_splitting_meV": 0, "conduction_spin_splitting_coefficient_α_eV_Å": 0}, "ground_state": {"method": "r²SCAN", "program": "dft", "energy_above_hull_meV_per_atom": 0, "magnetic_order": "none"}, "notes_on_the_results": {"notes": ["Without the coupling, neither edge is a threefold level that lies clear of the other bands, so no split-off energy is given.", "The remaining notes are on the crystal's structure and ground state.", "The crystal's relaxation began in space group Pna2_1 with 28 atoms in the primitive cell, and ended within 0.03 Å of the higher symmetry of space group Pnma."]}, "run_times": {"this_property": ["r²SCAN+SOC single point with band energies (28 atoms, 36 k-points, with a search for the band edges over many further k-points): 41 s on 16 vCPUs (AMD EPYC)."]}}